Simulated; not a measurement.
{"formula": "Sr2CoN2", "space_group": "C2/m", "property": "effective masses", "method": {"name": "r²SCAN without spin–orbit coupling or phonons, as the bare bands' conductivity masses, averaged over each edge's carriers at 300 K", "program": "The DFT code and BoltzTraP2 26.3.1", "known_error": "We have no test on magnets or on bands as narrow as its holes', whose masses depend strongly on the functional, and whose real carriers often hop as small polarons."}, "notes": ["A carrier's mass is the harmonic mean over directions.", "The distance to the next band is the least at one k-point, among the states within 0.1 eV of the edge.", "The masses are averaged over magnetic domains.", "The moments are held in their order, which a real crystal may have lost at 300 K. Another order, even of nearly the same energy, can halve or double a heavy mass.", "The remaining notes are on the crystal's structure and ground state.", "r²SCAN can choose the wrong magnetic order, or give one to a crystal that really has none."], "caution": "Some of these results are doubtful; see the notes after them.", "values": {"electron_mass_mₑ": 1.3, "electron_masses_by_direction_mₑ": {"at 11° from the normal to the ab plane": 0.82, "at 11° from a": 1.1, "along b": 4.3}, "electron_density_of_states_mass_mₑ": 1.6, "effective_density_of_conduction_states_at_300_K_per_cm3": 4.9e+19, "distance_to_the_next_conduction_band_of_its_spin_eV": 0.23, "hole_mass_mₑ": 4.5, "hole_masses_by_direction_mₑ": {"along b": 2.0, "at 14° from the normal to the ab plane": 7.0, "at 14° from a": 25}, "hole_density_of_states_mass_mₑ": 6.4, "effective_density_of_valence_states_at_300_K_per_cm3": 4.1e+20, "distance_to_the_next_valence_band_of_its_spin_eV": 0.08}, "structure": {"cell": {"a": 11.342, "b": 5.286, "c": 7.177, "beta": 124.22}, "sites": [["Sr", "4i", 0.0531, 0, 0.2865], ["Sr", "4i", 0.3197, 0, 0.9082], ["Co", "4i", 0.3719, 0, 0.3788], ["N", "4i", 0.1941, 0, 0.116], ["N", "4i", 0.4736, 0, 0.6832]], "relaxed_in": "r²SCAN", "starting_structure": "a calculated one from the Alexandria database"}, "ground_state": {"method": "r²SCAN", "program": "dft", "energy_above_hull_meV_per_atom": 50, "magnetic_order": "antiferromagnetic"}, "notes_on_the_results": {"notes": ["The gap of these bands, 0.57 eV, is well under HSE06's, 1.87, but HSE06 can overstate the gaps of such compounds, so either may be the nearer.", "The real crystal may be a metal, without these band edges.", "The magnetic cell is twice as large as the crystal's primitive cell. That folds the bands, so the next band can be the same one, brought from another wavevector.", "The remaining notes are on the crystal's structure and ground state.", "The crystal lies 50 meV per atom above another structure of this formula, one built by analogy with a form of Sr₂NiN₂, in space group I4/mmm.", "Without a U, the gap in r²SCAN of a compound with moments on an open d shell can be several times too narrow."]}, "run_times": {"this_property": ["r²SCAN single point with band energies, 5 runs (20 atoms, 144 k-points, spin-polarised): from 49 s (bands at 265 k-points) to 80 s (bands at 320 k-points) on 16 vCPUs (AMD EPYC), summing to 5.6 min.", "BoltzTraP2, band interpolation and Boltzmann transport (20 atoms, 12 bands, 611 irreducible k-points): 12 s on 4 vCPUs (AMD EPYC).", "Together these used 91 vCPU-minutes."]}}